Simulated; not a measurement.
{"film": "amorphous In–Ga–Zn oxide (In:Ga:Zn = 3:1:1)", "defect": "two H in an oxygen vacancy", "method": "Plane-wave PAW DFT in VASP 6.6.1, with the potentials In_d, Ga_d_GW, Zn, O and H, at 450 eV, in a periodic amorphous cell of about 72 metal atoms, made self-consistent at the one k-point (¼, ¼, ¼). Each run begins with a rough one in PBEsol, which in a charged cell gives a BRMIX warning, as it starts from neutral atoms. Every run is a single point at a structure that r²SCAN relaxed in our DFT code, in a cell that a learned potential had quenched. A defect's structure is a minimum from a search about one site. It needn't be the lowest there, nor its charge the stable one. The cell has one defect for about 100 O, and a uniform background cancels any charge. Its O are matched to the perfect film's by the least movement, which also names any vacant site, and a distance from the defect is from the nearest of that site and its H. r²SCAN and LAK are meta-GGAs, and HSE06 is a screened hybrid. A shift is a core electron's binding energy, as XPS sees it, less its element's mean in the perfect cell. An initial-state shift has no hole, and is that of the depth of r²SCAN's 1s level, for the metals too. A shift with the hole comes from the cost in total energy of taking an electron from one atom's O 1s, In 3d, Ga 2p or Zn 2p shell and out of the cell, while the valence electrons relax, without spin, and the atoms and the other core electrons are held. That cost less the 1s level's depth is set against its mean over eight O, or two atoms of that metal, drawn at random from the perfect cell, and the difference is added to the initial-state shift. A defect's cell is aligned with the perfect one on the levels of the half of the atoms that lie furthest from the defect. The atoms described are any hydroxyl's O, the nearest metal to any H on metal and, where electrons are trapped, the nearby metal or pair of metals whose spheres gain most s electrons in r²SCAN. Beside an H, those must also match the metals that hold the electrons in our DFT code. If that leaves no O or no metal, the most changed one is added, which is that within 4 Å whose 1s level the defect moves most, up or down. In, Ga and Zn count as bonded to O within 2.65, 2.35 and 2.5 Å, and to H within 2.45, 2.2 and 2.25, and H to O within 1.3.", "film's_making": "The film is modelled by 8 cubic, periodic and stoichiometric cells of 168 atoms, with no surface and no hydrogen of their own. A learned potential cooled each from a melt, at 10 K/ps from 1,900 to 700 K, at no pressure. r²SCAN relaxed the cells to zero pressure, though a cube keeps a shear stress of about 1 GPa, and aged them: it put a vacancy (neutral, and +2) or a proton at each O, or a hydride beside each metal atom, relaxed, undid that and relaxed again, and kept any form that was over 0.04 eV lower with no O–O or metal–metal bond. A wider search can still find lower ones. A sputtered or ALD film isn't made so, and its structure may differ.", "known_errors": "An initial-state shift can have the wrong sign beside a defect: in our first 450 or so defects, r²SCAN's hole added 0.4 to 1.0 eV at a hydroxyl, and took 0.3 to 1.0 eV from a metal with trapped electrons, 0.2 ± 0.1 from a hydride's metal and 0.1 ± 0.2 from an O beside a vacancy. Beside a charged defect that was alone, with no free carriers, the shifts would be roughly 0.2 eV higher for each positive charge and lower for each negative one, which can be 100% of them, and that isn't added. The few drawn atoms leave the zero of the shifts with a hole unsure by about 0.04 eV, or 8% of a shift of 0.5 eV. In five defects' cells, a cutoff of 600 eV or four k-points moved r²SCAN's shifts by at most 0.01 eV, or 2% of their mean size. Between gases, such shifts were within about 5% of those of PySCF with all electrons, though each metal had only two or three gases. No larger cell was tried, and no second code has repeated a film.", "lab_check": "Against hydroxyls' measured O 1s shifts in eight crystalline hydroxides and oxyhydroxides, r²SCAN's were 14% (0.16 eV) off on average, mostly too small, which passes our bar of 25%. LAK's and HSE06's were 12% off. In amorphous InGaZnO₄, ZnGa₂O₄ and ZnAl₂O₄, seven separations of O 1s from a metal's line, less the same in that metal's own oxide, were 92% (0.23 eV) off in r²SCAN, which misses that bar, though the sources themselves scatter by 0.1 to 0.3 eV. The shifts of metal–metal bonds in GaSe and InSe had the right sign and were 33% too small, but are too few for a test. No shift at a vacancy or a hydride was checked.", "series": "XPS shifts: pairs of H in oxygen vacancies in amorphous In–Ga–Zn oxide (In:Ga:Zn = 3:1:1)", "cell": {"name": "cell 5, site 107", "atoms_with_no_defect": "In42 Ga14 Zn14 O98", "side_Å": 13.07, "film's_density_g/cm³": 6.27}, "charge": "+2", "hydrogen_is": "one H on metal and a hydroxyl", "metals_about_the_vacant_site_in_the_perfect_film": "In3Zn", "atoms_within_4_Å_of_the_defect_or_described_below,_by_their_numbers_in_this_cell,_xyz_in_Å": "the vacant site: 0.18 0.27 -0.14; H 167: 0.00 0.00 0.00; H 168: 2.03 1.02 -0.88; O 88: 2.71 0.55 -0.33; O 127: 1.58 1.90 -2.19; In 31: -0.81 0.29 1.73; In 24: -1.33 -0.93 -1.15; In 20: 3.82 1.85 -2.18; Zn 68: 2.37 1.42 1.43; Zn 59: 0.31 2.80 -0.97; In 5: 2.12 -1.58 -0.66; O 95: -2.55 -0.33 0.55; O 126: 1.36 3.08 0.64; O 77: 0.69 -1.42 -2.17; O 93: -1.26 2.33 1.39; O 104: 1.09 0.70 2.70; O 74: -1.25 0.57 -2.78; O 137: -0.80 -2.91 -0.50; In 19: 0.74 0.22 -3.60; O 96: 2.18 -1.84 1.44; O 92: -0.44 -1.88 2.57; O 148: 3.88 3.77 -1.38; O 158: 2.76 -0.24 -4.16; O 145: 4.16 -1.85 -0.54; O 113: 5.54 0.91 -1.72; Zn 58: 1.90 3.33 -3.65; Zn 57: -0.16 -3.36 1.31; O 135: 3.81 2.76 1.79; In 10: 3.02 4.37 0.45; O 110: -1.26 3.48 -1.79", "atoms": [{"line": "O 1s of atom 88", "is": "a hydroxyl's O", "neighbours_(and_how_many_O_each_metal_has)": "Zn at 2.00 Å (4 O), In at 2.24 Å (5 O), In at 2.52 Å (5 O); H at 0.992 Å", "from_the_defect_Å": 0.99, "in_the_perfect_film": "Zn at 1.95 Å (4 O), In at 2.13 Å (5 O), In at 2.26 Å (5 O), In at 2.32 Å (6 O)", "moved_from_there_Å": 0.64, "initial-state_shift_in_r²SCAN_eV": 0.81, "of_which_the_change_from_the_perfect_film_eV": 0.95, "shift_with_the_hole_eV": {"r²SCAN": 1.29, "LAK": 1.41, "HSE06": 1.29}}, {"line": "In 3d of atom 31", "is": "the nearest metal to an H on metal", "neighbours": "O at 2.12, 2.17, 2.17, 2.20 and 2.36 Å; H at 1.93 Å; nearest metal In at 3.16 Å", "from_the_defect_Å": 1.93, "in_the_perfect_film": "O at 2.12, 2.12, 2.18, 2.20, 2.23 and 2.34 Å; nearest metal In at 3.14 Å", "moved_from_there_Å": 0.04, "initial-state_shift_in_r²SCAN_eV": 0.17, "of_which_the_change_from_the_perfect_film_eV": 0.26, "shift_with_the_hole_eV": {"r²SCAN": 0.05, "LAK": 0.06, "HSE06": 0.04}}], "other_atoms_within_4_Å": {"columns": "the atom (and its neighbours), its distance from the defect in Å, its initial-state shift in r²SCAN, and the change in that from the perfect film, in eV", "rows": ["O 127 (In2Zn2) 1.64 0.31 0.39", "In 24 (5 O and 1 H, was 6 O) 1.99 0.25 0.20", "In 20 (5 O) 2.36 0.48 0.63", "Zn 68 (4 O) 2.38 0.37 0.23", "Zn 59 (3 O, was 4 O) 2.48 0.94 0.96", "In 5 (5 O) 2.61 0.32 0.01", "O 95 (In3Zn) 2.63 0.40 -0.13", "O 126 (In2Zn2) 2.65 0.63 0.28", "O 77 (In4) 2.68 0.50 0.21", "O 93 (In2Ga) 2.95 -0.31 0.03", "O 104 (In2Zn) 2.99 0.15 0.09", "O 74 (In3Ga) 3.02 0.37 0.05", "O 137 (In3Zn) 3.06 0.10 -0.06", "In 19 (6 O) 3.11 -0.06 0.16", "O 96 (In2Ga) 3.19 -0.03 -0.01", "O 92 (In2GaZn) 3.22 0.18 -0.04", "O 148 (In3) 3.35 -0.05 0.14", "O 158 (In3) 3.58 0.03 0.11", "O 145 (In2GaZn) 3.59 -0.06 0.02", "O 113 (In3) 3.61 0.06 0.39", "Zn 58 (4 O) 3.61 0.12 0.14", "Zn 57 (4 O) 3.61 -0.06 -0.07", "O 135 (In2GaZn) 3.65 0.36 0.15", "In 10 (5 O) 3.74 0.19 0.18", "O 110 (In2Zn) 3.89 0.60 0.27"]}, "initial-state_shifts_in_r²SCAN_of_the_cell's_96_O_other_than_a_hydroxyl's": {"mean_change_from_the_perfect_film_of_the_16_within_4_Å_eV": 0.12, "greatest_eV": {"here": 0.78, "at_the_same_sites_in_the_perfect_film": 0.72}, "number_over_+0.8_eV": {"here": 0, "at_the_same_sites_in_the_perfect_film": 0}}, "rough_addition_to_the_shifts_beside_the_defect_if_it_were_alone,_with_no_background_or_free_carriers,_as_a_point_charge_in_the_film's_calculated_static_permittivity_eV": 0.37, "mean_seconds_for_one_hole_on_16_vCPUs,_with_the_last_two_starting_from_r²SCAN's_orbitals": {"the start in PBEsol": 260, "r²SCAN": 415, "LAK": 542, "HSE06": 2428}, "run_times": ["r²SCAN ground state, with core levels and field gradients, in VASP, 2 runs (168 to 169 atoms): 448 to 1,169 s each on 16 vCPUs (AMD EPYC).", "single points with a core hole in r²SCAN, then LAK, then HSE06, in VASP, 2 runs (169 atoms): 2,877 to 4,419 s each on 16 vCPUs (AMD EPYC).", "LAK ground state, with core levels and field gradients, in VASP (169 atoms): 571 s on 16 vCPUs (AMD EPYC).", "HSE06 ground state, with core levels and field gradients, in VASP (169 atoms): 3,052 s on 16 vCPUs (Intel Xeon)."]}